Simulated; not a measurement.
{"formula": "Y2Ge", "space_group": "P-62m", "property": "Bader charges", "method": {"name": "r²SCAN, with Bader's analysis of the density", "program": "our DFT code", "known_error": "In our tests on over 100 crystals, our DFT code's and VASP's mean charges of an element differed by 0.01 e in the median, and by about 0.3 e at most, in perchlorates, where our DFT code's match a calculation with all the electrons."}, "notes": ["Sites are numbered by element in the order of the structure's list, and are given only where an element's atoms differ by 0.05 e or more.", "A Bader charge is not an oxidation state: in a salt it's usually smaller, and in an alloy it also counts how the atoms share the space.", "Our own script averages the atoms' charges, and gives any maximum of the density on a bond between two like atoms of a non-metal or metalloid to those atoms.", "Electrons between the atoms, as in an electride, count as an atom's unless the density has a maximum there.", "The remaining notes are on the crystal's structure and ground state.", "r²SCAN can give a metal moments that are too large, or that the real one lacks, and can choose the wrong order."], "values": {"mean_charges_e": {"Y": 1.25, "Ge": -2.49}, "charges_of_unlike_sites_e": {"Y1": 1.29, "Y2": 1.2, "Ge1": -2.66, "Ge2": -2.41}, "mean_basin_volumes_Å3": {"Y": 20.1, "Ge": 37.4}}, "structure": {"cell": {"a": 7.931, "c": 4.27}, "sites": [["Y", "3f", 0.4097, 0, 0], ["Y", "3g", 0.7452, 0, 0.5], ["Ge", "1a", 0, 0, 0], ["Ge", "2d", "1/3", "2/3", 0.5]], "relaxed_in": "r²SCAN", "starting_structure": "a calculated one from the Open Quantum Materials Database"}, "ground_state": {"method": "r²SCAN", "program": "our DFT code", "energy_above_hull_meV_per_atom": 38, "magnetic_order": "ferromagnetic"}, "run_times": {"this_property": ["Our DFT code, r²SCAN single point with Bader charges (9 atoms, 588 k-points, spin-polarised): 40 s on 16 vCPUs (AMD EPYC)."]}}